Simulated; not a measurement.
{"formula": "YPdZn", "space_group": "Pnma", "property": "surface energy and work function", "of": {"face": "(0 0 1)", "termination": "Zn, with Pd at 0.41 Å beneath it as cut"}, "method": {"name": "r²SCAN on a slab", "program": "dft", "known_error": "In our r²SCAN tests, work functions were 0.2 eV too low on average and up to 0.7 (37 faces of 16 crystals), and five elements' mean surface energies within 21% of measurement; compounds' are untested."}, "notes": ["The surface stress is rough: in our test on one face of a metal, it went from 0.8 to 1.9 N/m with the mesh and the thickness.", "The slab is bare and stoichiometric. A learned potential (PET-OMat) chose its cut and starting positions, from which r²SCAN relaxed it. A reconstruction may have been missed, and no other thickness was tried."], "structure": {"cell": {"a": 6.974, "b": 4.135, "c": 8.073}, "sites": [["Y", "4c", 0.0439, 0.25, 0.1908], ["Pd", "4c", 0.2552, 0.25, 0.8838], ["Zn", "4c", 0.1392, 0.25, 0.5656]], "relaxed_in": "r²SCAN", "starting_structure": "a calculated one from the Materials Project", "slab": {"atoms": 24, "thickness_A": 16.1, "surface_cell": {"a": 4.13, "b": 6.97, "gamma": 90.0}}}, "values": {"surface_energy_J_per_m2": 1.43, "work_function_eV": 4.02, "tensile_surface_stress_averaged_over_directions_N_per_m": 0.5, "outer_atoms_move_out_from_slab_middle_A": {"Zn": -0.11}}, "ground_state": {"method": "r²SCAN", "program": "dft", "energy_above_hull_meV_per_atom": 0, "magnetic_order": "none"}, "notes_on_the_results": {"notes": ["The cut breaks 13.9 Pd–Zn (2.64 Å), 13.9 Y–Zn (3.10 to 3.50 Å), 6.9 Y–Pd (2.88 Å) and 6.9 Zn–Zn (3.03 Å) bonds per nm², for the two new faces together.", "Another cut of this face gives 1.49 J/m²."]}, "run_times": {"this_property": ["The learned potential PET-OMat, first guess at the structure, which DFT may not use (12 atoms): 14 s on 4 vCPUs (AMD EPYC).", "The learned potential PET-OMat, screening and relaxations of candidate slabs, 3 runs (at most 112 atoms): from 43 s (1 face) to 2.9 min (13 faces) on 16 vCPUs, summing to 4.5 min.", "r²SCAN relaxation in a fixed cell, 4 runs (cell with vacuum, 5 steps): from 32 s (24 atoms, 45 k-points) to 81 s (48 atoms, 20 k-points) on 16 vCPUs (AMD EPYC), summing to 3.8 min.", "r²SCAN single point, 7 runs: from 19 s (12 atoms, 980 k-points) to 56 s (24 atoms, 112 k-points, cell with vacuum) on 16 vCPUs (AMD EPYC), summing to 3.7 min.", "Together these used 3.2 vCPU-hours.", "These runs were for 4 cuts of its faces together."]}}